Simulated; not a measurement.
{"formula": "Ru2CrSn", "space_group": "Fm-3m", "property": "plasma frequency and Fermi velocity", "method": {"name": "r²SCAN", "program": "The DFT code and BoltzTraP2 26.3.1", "known_error": "In our tests on 28 metals, its plasma frequencies missed the measured ones by 13% in the median and were mostly too high, most of all in the magnets Fe and FeSn, at 1.7 and 2.6 times the measured."}, "notes": ["BoltzTraP2 interpolated the bands from 288 irreducible k-points. The sums over the Fermi surface are at 300 K, without spin–orbit coupling, averaged over magnetic domains. The plasma frequency is Drude's, unscreened. All electrons are taken to have one mean free path λ, which isn't calculated. Correlations that make electrons heavier are left out.", "These are the figures of the magnetic order that is given, and can change much with that order.", "The remaining notes are on the crystal's structure and ground state.", "r²SCAN can give a metal moments that are too large, or that the real one lacks, and can choose the wrong order."], "caution": "Some of these results are doubtful; see the notes after them.", "values": {"plasma_frequency_eV": 0.31, "rms_fermi_velocity_1e5_m_per_s": 1.58, "resistivity_times_mean_free_path_1e-16_ohm_m2": null}, "structure": {"cell": {"a": 6.189}, "sites": [["Ru", "8c", 0.25, 0.25, 0.25], ["Cr", "4a", 0, 0, 0], ["Sn", "4b", 0.5, 0.5, 0.5]], "relaxed_in": "r²SCAN", "starting_structure": "a calculated one from the Materials Cloud three-dimensional crystals database, as copied in the data set Massive Atomic Diversity"}, "ground_state": {"method": "r²SCAN", "program": "dft", "energy_above_hull_meV_per_atom": 0, "magnetic_order": "antiferromagnetic"}, "notes_on_the_results": {"notes": ["The resistivity times λ is 1100 × 10⁻¹⁶ Ω m² in all directions. A product of over 999 isn't given as a value, since it is only rough, and the k-mesh's noise can make it far too low.", "In this method it has few carriers, whose number rests on a slight overlap of the bands, so these figures are only rough.", "The remaining notes are on the crystal's structure and ground state.", "Spin–orbit coupling takes the ground state's density of states at the Fermi level from 0.04 to 0.43 per eV per atom."]}, "run_times": {"this_property": ["r²SCAN single point with band energies, 5 runs (16 atoms, 1,024 k-points, spin-polarised): from 42 s (bands at 46 k-points) to 77 s (bands at 320 k-points) on 16 vCPUs (AMD EPYC), summing to 4.8 min.", "BoltzTraP2, band interpolation and Boltzmann transport, 3 runs (16 atoms, 16 bands): from 3 s (46 irreducible k-points) to 6 s (288 irreducible k-points) on 4 vCPUs (AMD EPYC), summing to 13 s.", "Together these used 77 vCPU-minutes."]}}